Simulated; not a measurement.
{"property": "binding energies and charge levels of a defect pair", "host": "rock-salt MgO", "formula": "MgO", "space_group": "Fm-3m", "defect": "Al on a site of Mg next to a vacancy of O", "symbol": "Al_Mg–v_O", "method": "The defects' values and the gaps are calculated by DFT, and not measured. The main ones are the hybrid HSE06's, with PBE0's and r²SCAN's beside them where those were obtained. The program is the DFT code, a plane-wave PAW code, at 420 eV, with one mean-value k-point in each supercell. In every functional the cell is held at r²SCAN's lattice, and the host's sites and the distances between them are r²SCAN's. At each charge r²SCAN relaxed many starts in the small cell (sites, bonds made or broken, spins and random moves), and the best of those in the main cell. HSE06 then relaxed the best few at the charges that might be stable, with further starts where a carrier might settle on one atom. PBE0, whose gap is wider, relaxed HSE06's lowest states again. Charged cells have Kumagai and Oba's correction (Phys. Rev. B 89, 195205), by our own code, with the static permittivity. Band edges are the perfect crystal's in the same functional, a hybrid's from a coarse mesh plus r²SCAN's change to a fine one, and they aren't shifted to the measured gap. As a check of the size, r²SCAN's lowest structures were relaxed again in the large cell. There is no spin–orbit coupling, dispersion term or vibrational energy. Each run's spin is collinear and fixed. Open shells with no net spin were tried only on dangling bonds in a covalent crystal, or where some moments had turned over by themselves. Holes on separate anions were mostly tried only with parallel spins, so their net spin is undecided.", "known_error": "Against 60 measured levels of pairs, most of them in Si and none a deep one in an oxide, this method's HSE06 missed by 0.09 eV on average and by at most 0.42, so close levels or spins may be in the wrong order, and 14 of the 60 came out metastable or at or beyond a band's edge. Against 18 measured binding energies HSE06 missed by 0.21 eV on average and by at most 0.74, nearly always binding too strongly. Other functionals' values weren't checked against measurements. Levels in wide-gap oxides and nitrides are probably less sure, since they move with the share of exact exchange. The large cell moved about 95% of r²SCAN's levels and bindings by 0.09 eV or less, though it tends to move a layered host's further. Searching 61 defects again, with three times the random moves, found a lower state in HSE06 for 5 of them, by 0.2 to 0.5 eV, and at 7 of 183 stable charges.", "definitions": "The two parts are nearest neighbours of their kinds of site, and an interstitial lies beside its partner or on an atom beside it. A binding energy is the separate parts' energy less the pair's, so it's positive where they attract. At a fixed charge the parts share it in the cheapest way that their counted states allow, which may leave a hole (h⁺) or an electron (e⁻) to the crystal. At a given Fermi level each has its own stable charge, and electrons come and go at that level. A neutral defect is the lowest of its neutral state and its charged ones with their carriers given to the crystal, at the band's edge or self-trapped. Each charge has the lowest sites, shape and spin that were found for it, so a level may join states on unlike sites. Levels are thermodynamic. Stable charges, structures and unlabelled values are HSE06's. A level at or just beyond an edge is of a localised state, and may lie inside the real gap, above all where HSE06's is too narrow. Another functional's values are for the same charges, from its own valence band, and may lie outside its own gap. They're left out where no such state was obtained in it, or its lowest isn't counted. A state isn't counted if a carrier has over 30% of its weight spread on the far half of the atoms, so shallow, hydrogen-like levels are missing, and such a donor or acceptor shows as charged across the gap. Nor is one in which the host breaks down at an extreme charge, by joining its anions with more holes than the parts bring or by further atoms leaving their sites, though most that have a milder charge's shape do count, as do most pairs with v_O at +2. Such states weren't searched in full. A state's energy is its cell's less the perfect cell's, with its electrons exchanged at the valence band's top and no reservoir for its atoms. Its nearest atoms are in Å from its middle. An atom's moment is the spin in its share of the cell, which can be a neighbour's dangling bond's. A small v is a vacancy.", "notes_with_values_in_HSE06_unless_they_name_another_method": [], "band_gap_eV": {"HSE06": 6.54, "PBE0": 7.28, "r2SCAN": 5.68}, "binding_energies": {"at_fixed_charge": [{"reaction": "Al_Mg(+1) + v_O(+2) → Al_Mg–v_O(+3)", "binding_eV": {"HSE06": -0.76, "PBE0": -0.76, "r2SCAN": -0.78, "r2SCAN_in_the_large_cell": -0.78}}, {"reaction": "Al_Mg(+1) + v_O(+1) → Al_Mg–v_O(+2)", "binding_eV": {"HSE06": -0.46, "PBE0": -0.46, "r2SCAN": -0.46, "r2SCAN_in_the_large_cell": -0.46}}, {"reaction": "Al_Mg(+1) + v_O(0) → Al_Mg–v_O(+1)", "binding_eV": {"HSE06": 0.03, "PBE0": 0.03, "r2SCAN": 0.06, "r2SCAN_in_the_large_cell": 0.05}}], "by_fermi_level_in_HSE06": [{"fermi_level": "the valence band's top", "reaction": "Al_Mg(+1) + v_O(+2) → Al_Mg–v_O(+3)", "binding_eV": {"HSE06": -0.76}}, {"fermi_level": "mid-gap", "reaction": "Al_Mg(+1) + v_O(+1) → Al_Mg–v_O(+2)", "binding_eV": {"HSE06": -0.46}}, {"fermi_level": "the conduction band's bottom", "reaction": "Al_Mg(+1) + v_O(0) → Al_Mg–v_O(+1)", "binding_eV": {"HSE06": 0.03}}], "between_neutral_defects_in_HSE06": {"binding_eV": {"HSE06": 0.03}, "with_their_carriers_in_the_crystal": ["Al_Mg–v_O(+1)", "Al_Mg(+1)"]}, "further_apart_in_r2SCAN": {"charge": 3, "about": "Some pairings beyond nearest neighbours, on the nearest pair's kinds of site, each relaxed once at its spin, with no search. A negative energy means that it's bound more strongly.", "pairings": [{"sites_apart_Å": 3.64, "energy_above_the_nearest_pair_eV": {"r2SCAN": -0.18}}, {"sites_apart_Å": 4.7, "energy_above_the_nearest_pair_eV": {"r2SCAN": -0.18}}]}}, "stable_charges_in_HSE06": [3, 2, 1], "charge_transition_levels": [{"transition": "(+3/+2)", "above_valence_band_eV": {"HSE06": 2.26, "PBE0": 2.63, "r2SCAN": 1.44, "r2SCAN_in_the_large_cell": 1.48}, "below_conduction_band_in_HSE06_eV": 4.28}, {"transition": "(+2/+1)", "above_valence_band_eV": {"HSE06": 3.29, "PBE0": 3.66, "r2SCAN": 2.56, "r2SCAN_in_the_large_cell": 2.58}, "below_conduction_band_in_HSE06_eV": 3.25}], "levels_at_or_just_beyond_an_edge_in_HSE06": [{"transition": "(+1/0)", "above_valence_band_eV": {"HSE06": 6.63, "PBE0": 7.03, "r2SCAN": 5.82, "r2SCAN_in_the_large_cell": 5.85}, "below_conduction_band_in_HSE06_eV": -0.09, "below_conduction_band_in_PBE0_eV": 0.25}], "parts_alone": {"Al_Mg": {"stable_charges_in_HSE06": [1], "charge_transition_levels": []}, "v_O": {"stable_charges_in_HSE06": [2, 1, 0], "charge_transition_levels": [{"transition": "(+2/+1)", "above_valence_band_eV": {"HSE06": 2.56, "PBE0": 2.93, "r2SCAN": 1.76, "r2SCAN_in_the_large_cell": 1.79}, "below_conduction_band_in_HSE06_eV": 3.98}, {"transition": "(+1/0)", "above_valence_band_eV": {"HSE06": 3.78, "PBE0": 4.15, "r2SCAN": 3.08, "r2SCAN_in_the_large_cell": 3.1}, "below_conduction_band_in_HSE06_eV": 2.76}]}}, "states": [{"method": "HSE06", "charge": 3, "stable_for_fermi_levels_eV": [0.0, 2.26], "net_spin_μB": 0, "structure": "One Al lies on a 6-fold site of Mg, with 5 O at 1.80 to 1.91 Å. A 6-fold site of O is empty, 2.37 Å from the Al.", "energy_eV": {"HSE06": 1948.539}, "of_which_Kumagai_Oba_correction_eV": 1.376, "nearest_atoms": ["Al 0.00 0.00 1.18", "O 0.00 0.00 2.98", "O -1.88 0.00 0.87", "O 0.00 -1.88 0.87", "O 1.88 0.00 0.87", "O 0.00 1.88 0.87", "Mg 2.28 0.00 -1.19", "Mg -2.28 0.00 -1.20", "Mg 0.00 -2.28 -1.19", "Mg 0.00 2.29 -1.19", "Mg 0.00 0.00 -3.49", "Mg 2.14 0.00 3.07", "Mg -2.13 0.00 3.07", "Mg 0.00 -2.14 3.08", "Mg 0.00 2.14 3.08", "O 2.05 -2.05 -1.18", "O -2.04 2.05 -1.18", "O 2.05 2.05 -1.18", "O 2.05 0.00 -3.23", "O -2.05 -2.05 -1.18", "O -2.05 0.00 -3.23", "O 0.00 -2.05 -3.24", "O 0.00 2.05 -3.24"]}, {"method": "HSE06", "charge": 2, "stable_for_fermi_levels_eV": [2.26, 3.29], "net_spin_μB": 1, "structure": "One Al lies on a 6-fold site of Mg, with 5 O at 1.85 to 1.93 Å. A 6-fold site of O is empty, 2.28 Å from the Al. Its largest moments, in μB, are 0.13 on Al, 0.12 on Mg, 0.12 on Mg, 0.12 on Mg, 0.12 on Mg and 0.11 on Mg.", "energy_eV": {"HSE06": 1950.8}, "of_which_Kumagai_Oba_correction_eV": 0.562, "nearest_atoms": ["Al 0.00 1.14 0.00", "O 0.00 2.99 0.00", "O 0.00 0.95 1.92", "O 1.92 0.95 0.00", "O -1.92 0.95 0.00", "O 0.00 0.95 -1.92", "Mg -2.19 -1.15 0.00", "Mg 0.00 -1.15 -2.19", "Mg 0.00 -1.15 2.19", "Mg 2.19 -1.15 0.00", "Mg 0.00 -3.37 0.00", "Mg 0.00 3.10 2.13", "Mg 2.13 3.10 0.00", "Mg -2.13 3.10 0.00", "Mg 0.00 3.10 -2.13", "O 2.07 -1.13 -2.07", "O -2.07 -1.13 2.07", "O 2.07 -1.13 2.07", "O -2.07 -1.13 -2.07", "O -2.08 -3.22 0.00", "O 0.00 -3.22 -2.08", "O 0.00 -3.22 2.08", "O 2.08 -3.22 0.00"]}, {"method": "HSE06", "charge": 1, "stable_for_fermi_levels_eV": [3.29, 6.54], "net_spin_μB": 0, "structure": "One Al lies on a 6-fold site of Mg, with 5 O at 1.94 to 1.98 Å. A 6-fold site of O is empty, 2.13 Å from the Al.", "energy_eV": {"HSE06": 1954.087}, "of_which_Kumagai_Oba_correction_eV": 0.105, "nearest_atoms": ["Al 0.00 1.07 0.00", "O 0.00 3.01 0.00", "O 0.00 1.05 1.98", "O -1.98 1.05 0.00", "O 1.98 1.05 0.00", "O 0.00 1.05 -1.98", "Mg -2.11 -1.07 0.00", "Mg 0.00 -1.07 -2.11", "Mg 2.11 -1.07 0.00", "Mg 0.00 -1.07 2.11", "Mg 0.00 -3.23 0.00"]}, {"method": "HSE06", "charge": 0, "stable_for_fermi_levels_eV": null, "net_spin_μB": 1, "structure": "One Al lies on a 6-fold site of Mg, with 5 O at 1.94 to 2.08 Å. A 6-fold site of O is empty, 2.14 Å from the Al. Its largest moments, in μB, are 0.24 on Al and 0.19 on Mg.", "energy_eV": {"HSE06": 1960.72}, "of_which_Kumagai_Oba_correction_eV": 0}, {"method": "HSE06", "charge": -1, "stable_for_fermi_levels_eV": null, "net_spin_μB": 0, "structure": "One Al lies on a 6-fold site of Mg, with 5 O at 1.96 to 2.39 Å. A 6-fold site of O is empty, 2.15 Å from the Al.", "energy_eV": {"HSE06": 1967.712}, "of_which_Kumagai_Oba_correction_eV": 0.221}], "search": {"charges_tried": [-1, 0, 1, 2, 3], "r2SCAN_relaxations_in_the_small_cell": 188, "r2SCAN_relaxations_in_the_main_cell": 11, "HSE06_relaxations": 7}, "host_crystal": {"lattice": "relaxed in r²SCAN", "primitive_cell_Å": ["2.1022 -2.1022 0.0000", "-2.1022 0.0000 -2.1022", "2.1022 2.1022 0.0000"], "atoms_Å": ["Mg 0.0000 0.0000 0.0000", "O 2.1022 0.0000 0.0000"], "static_permittivity_in_r2SCAN_xx_yy_zz": [9.8, 9.8, 9.8], "supercells": {"small": {"atoms": 78, "nearest_image_Å": 9.9}, "main": {"atoms": 160, "nearest_image_Å": 12.6, "matrix": [[1, 4, 5], [-1, -2, 3], [3, -2, -1]], "k_point": [0.23, -0.23, -0.25]}, "large": {"atoms": 350, "nearest_image_Å": 16}}}, "run_times": ["search of many r²SCAN relaxations, four at a time, in the small cell, 10 runs (77 to 78 atoms): 364 to 758 s each on 16 vCPUs (AMD EPYC).", "r²SCAN relaxation, in the main cell, 14 runs: 42 to 132 s each on 8 vCPUs (AMD EPYC).", "HSE06 band edges, in the primitive cell (2 atoms): 10 s on 32 vCPUs (AMD EPYC).", "r²SCAN band edges, in the primitive cell, 2 runs (2 atoms): 6 to 21 s each on 32 vCPUs (AMD EPYC).", "HSE06 relaxation, in the main cell, 8 runs: 5 to 10 s each on one H100.", "r²SCAN relaxation, in the large cell, 5 runs: 5 to 9 s each on one H100.", "PBE0 relaxation, in the main cell, 5 runs: 5 to 10 s each on one H100.", "PBE0 band edges, in the primitive cell (2 atoms): 7 s on 32 vCPUs (AMD EPYC)."]}